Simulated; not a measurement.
{"formula": "V5SiB2", "space_group": "I4/mcm", "property": "surface energy and work function", "of": {"face": "(1 0 1)", "terminations": ["half a plane of V, with Si at 0.29 Å beneath it as cut", "half a plane of V, with B at 0.39 Å, V at 0.81 Å and V at 0.98 Å beneath it as cut"]}, "method": {"name": "r²SCAN on a slab", "program": "dft", "known_error": "In our r²SCAN tests, work functions were 0.2 eV too low on average and up to 0.7 (37 faces of 16 crystals), and five elements' mean surface energies within 21% of measurement; compounds' are untested."}, "notes": ["The surface stress is rough: in our test on one face of a metal, it went from 0.8 to 1.9 N/m with the mesh and the thickness.", "The cut leaves half of one plane on each side, and a face that ends in a whole plane can have very different values.", "The slab's two sides differ, so its energy and stress are their means, and any pair of numbers is in the order of the terminations.", "The slab is bare and stoichiometric. A learned potential (PET-OMat) chose its cut and starting positions, from which r²SCAN relaxed it, with its middle held. A reconstruction may have been missed, and no other thickness was tried."], "structure": {"cell": {"a": 5.754, "c": 10.697}, "sites": [["V", "4c", 0, 0, 0], ["V", "16l", 0.1696, 0.6696, 0.1372], ["Si", "4a", 0, 0, 0.25], ["B", "8h", 0.3847, 0.8847, 0]], "relaxed_in": "r²SCAN", "starting_structure": "a measured one from the Crystallography Open Database", "slab": {"atoms": 96, "thickness_A": 15.2, "surface_cell": {"a": 5.75, "b": 12.15, "gamma": 90.0}}}, "values": {"mean_surface_energy_J_per_m2": 3.6, "work_function_eV": [4.06, 4.1], "mean_tensile_surface_stress_averaged_over_directions_N_per_m": 2.3, "outer_atoms_move_out_from_slab_middle_A": [{"V": -0.16}, {"V": -0.2}]}, "ground_state": {"method": "r²SCAN", "program": "dft", "energy_above_hull_meV_per_atom": 0, "magnetic_order": "none"}, "notes_on_the_results": {"notes": ["The cut breaks 41.5 V–V (2.59 to 3.10 Å), 21.5 V–B (2.22 to 2.31 Å) and 14.3 V–Si (2.45 to 2.67 Å) bonds per nm², for the two new faces together.", "Another cut of this face gives 3.57 J/m², as the mean of its two sides.", "Another cut of this face gives 3.74 J/m²."]}, "run_times": {"this_property": ["The learned potential PET-OMat, first guess at the structure, which DFT may not use (16 atoms): 14 s on 4 vCPUs (Intel Xeon).", "The learned potential PET-OMat, screening and relaxations of candidate slabs, 3 runs (at most 112 atoms): from 79 s (1 face) to 2.6 min (13 faces) on 16 vCPUs (AMD EPYC), summing to 5.4 min.", "r²SCAN relaxation in a fixed cell (32 atoms, 49 k-points, cell with vacuum, 5 steps): 35 s on 16 vCPUs (AMD EPYC).", "r²SCAN relaxation in a fixed cell (32 atoms, 49 k-points, cell with vacuum, 4 steps): 57 s on 4 vCPUs (Intel Xeon 6975P-C).", "r²SCAN single point, 3 runs: from 53 s (32 atoms, 100 k-points, cell with vacuum) to 81 s (16 atoms, 1,300 k-points) on 4 vCPUs, summing to 3.5 min.", "r²SCAN relaxation in a fixed cell, 5 runs (cell with vacuum): from 45 s (48 atoms, 36 k-points, 5 steps) to 6.2 min (96 atoms, 21 k-points, 8 steps) on 16 vCPUs, summing to 14 min.", "r²SCAN single point, 10 runs: from 23 s (16 atoms, 1,296 k-points) to 8.7 min (96 atoms, 50 k-points, cell with vacuum) on 16 vCPUs, summing to 21 min.", "Together these used 11 vCPU-hours.", "These runs were for 7 cuts of its faces together."]}}